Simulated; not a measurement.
{"material": "amorphous SiO₂/largely crystalline HfO₂ with an oxide layer of Li", "family": "dipole layers between amorphous silica and largely crystalline hafnia", "design": {"dopant": "Li", "codopant": null, "share": 50}, "added_cations_1e14_per_cm2": {"Li": 7.26}, "method": "Learned potentials made this structure. NEP89 quenched the two films, and PET-MAD relaxed them, and then, with every mass set to 25 u, melted the middle of the stack at 5000 K, held it at 3200 K for 4.5 ps, cooled it to 1400 K in 9 ps and then to 100 K, and relaxed it. r²SCAN at 500 eV (PAW, Γ point, dipole correction) then relaxed it for up to 12 steps, towards 0.12 eV/Å. Atoms tagged 0 stayed where the potentials put them, and those tagged 2 moved as one body. The undoped stacks' and crystalline oxides' values were calculated beforehand in the DFT code, with the same PAW files. A threshold shift is the vacuum step of a blank, which is the same stack with a layer of HfO₂, less this stack's.", "check_against_measurements": "This method missed its check: for six elements, differences between mean shifts were 0.32 V off, where 0.25 was allowed and predicting no change gives 0.44. That supports a large change's direction, and not its size. The other quantities are unchecked. No measured shift was compared for Li.", "limits": "There is no silicon channel, gate metal or fixed charge, and the layer was put at the interface by hand. The potentials have no explicit long-range electrostatics. PET-MAD's energies favour large dipoles more than r²SCAN's do, so it probably exaggerates differences between layers. The slab's free faces can set its gap. The melt's height is fixed by an assumed volume for each oxide, which the added thickness mostly repeats.", "note": "This is one small glass. Its step scatters from glass to glass by 0.6 to 1.2 V, depending on the layer, so only the mean of many is a prediction. A state's shares are as the DFT code divides it among the atoms, and another division would give other shares.", "zero_of_the_shifts": "The blank only adds HfO₂ to HfO₂, which should shift nothing, yet its vacuum step lies 0.26 ± 0.05 V from that of the stack with no layer, for an unknown cause. So the zero of these shifts is unsure by about that much, and those from the blank were mostly more negative than the measured ones.", "threshold_shift_of_all_cells_V": {"mean": -0.852, "standard_error": 0.079, "cells": 126, "mean_from_the_stack_with_no_layer": -0.586}, "r2SCAN": {"vacuum_step_hafnia_less_silica_eV": -1.883, "slab_gap_eV": 4.038, "highest_filled_state_shares": {"O": 0.94, "Si": 0.04, "Hf": 0.0, "Li": 0.02}, "lowest_empty_state_shares": {"O": 0.4, "Si": 0.0, "Hf": 0.6, "Li": 0.0}, "threshold_shift_V": 0.203, "largest_force_left_eV_per_angstrom": 0.08, "dopants": {"Li": {"effective_coordination_number": 3.09, "oxygen_bond_angstrom": 1.964, "share_of_its_oxygens_on_Si": 0.65, "share_of_its_oxygens_on_Hf": 0.7}}, "Si_O_Si_bridges": 40, "oxygens_on_one_Si": 16, "O_O_bonds": 0}, "structure_from_the_learned_potentials": {"cell_angstrom": [10.5, 10.5, 28.0], "elements": "O O Si O O Si O Si Si O O O Si O O O O O O O O O O Si O O O O O Si Si O Si Si O O O O Si O O O O Si Si O Si Si Si O O Si Si O Si O O O Si O O O Si O Si O O Si O O O Si O O Hf O O O Hf O Hf O O O O O O Hf O O Hf O O O O O Hf O Hf O Hf O Hf O Hf Hf O Hf Hf Hf O Hf O O Hf O O Hf O Hf O Hf O O O O O O O O Hf Hf O Hf O O O O Hf O Hf O O O O O Li O Li Li Li Li Li Li O Li", "tags": "101110010000011110111100011001100101111000100010100000101101001000011010121221211211122112111121122211222212222121212122112212211112111222211212111111111111", "positions_angstrom": [[6.76, 6.865, 11.418], [4.267, 9.809, 8.998], [3.821, 1.07, 11.736], [1.59, 4.312, 15.332], [8.933, 3.672, 11.581], [1.011, 0.326, 6.951], [6.202, 9.382, 7.078], [6.619, 0.167, 11.871], [4.406, 6.244, 7.42], [1.91, 1.123, 5.849], [3.037, 5.492, 7.81], [6.726, 3.792, 5.39], [10.164, 8.204, 6.838], [1.056, 6.422, 10.295], [6.245, 0.092, 13.45], [3.047, 10.497, 12.747], [9.688, 5.588, 13.171], [7.624, 4.59, 7.808], [2.278, 9.115, 10.577], [5.183, 0.366, 11.159], [4.159, 2.363, 12.639], [2.897, 1.132, 10.386], [8.337, 10.475, 8.068], [10.288, 6.881, 9.38], [7.386, 8.302, 9.117], [1.892, 4.022, 9.532], [7.541, 9.419, 11.403], [5.408, 3.419, 7.672], [9.9, 5.67, 8.374], [2.458, 8.98, 12.205], [6.852, 6.823, 15.29], [10.489, 1.35, 7.656], [3.357, 1.663, 6.376], [1.944, 5.092, 10.755], [8.288, 2.269, 6.736], [1.083, 4.284, 11.891], [3.346, 5.43, 11.39], [0.202, 6.451, 16.823], [7.655, 7.93, 10.673], [9.252, 4.658, 5.886], [2.946, 2.609, 7.657], [0.332, 9.541, 6.225], [3.831, 8.201, 12.628], [2.288, 4.052, 7.985], [7.985, 3.82, 6.418], [8.599, 2.178, 9.372], [7.903, 2.8, 10.679], [4.647, 9.438, 7.457], [2.794, 10.233, 9.527], [0.233, 6.815, 6.203], [1.908, 10.267, 8.175], [6.268, 4.406, 8.661], [8.918, 1.454, 7.975], [4.84, 5.424, 6.054], [0.3, 3.346, 15.306], [10.433, 8.205, 8.452], [1.082, 8.606, 12.896], [6.658, 3.748, 10.11], [7.622, 9.087, 7.732], [9.227, 7.321, 10.585], [4.16, 0.255, 6.604], [5.475, 5.844, 8.628], [10.141, 4.154, 12.61], [4.175, 7.852, 7.21], [10.364, 5.351, 6.841], [8.543, 8.26, 6.679], [1.026, 4.237, 6.984], [3.036, 4.284, 16.108], [7.063, 5.362, 14.62], [4.233, 2.712, 5.46], [7.452, 1.554, 11.614], [5.255, 3.833, 6.075], [8.344, 7.322, 15.71], [6.65, 0.738, 22.55], [6.539, 2.612, 18.358], [6.653, 4.238, 22.56], [1.399, 0.736, 22.55], [9.505, 4.177, 15.74], [2.694, 9.479, 22.181], [4.053, 3.997, 14.883], [6.601, 5.927, 18.537], [9.42, 2.486, 20.791], [7.632, 4.463, 17.749], [0.549, 2.182, 16.466], [3.001, 3.158, 17.265], [9.091, 7.738, 22.602], [6.698, 5.985, 20.598], [5.103, 2.24, 14.541], [5.438, 4.256, 19.025], [6.695, 9.488, 20.593], [1.397, 6.109, 18.313], [0.2, 0.792, 18.87], [0.335, 9.439, 16.909], [5.352, 7.648, 18.967], [6.699, 2.495, 20.596], [0.199, 7.752, 19.003], [7.585, 3.746, 15.782], [1.447, 5.982, 20.598], [2.697, 2.482, 22.184], [6.651, 7.739, 22.551], [6.602, 9.335, 18.463], [5.762, 2.793, 16.539], [7.946, 9.485, 22.176], [4.167, 9.481, 20.791], [0.033, 0.736, 21.076], [7.947, 2.484, 22.18], [5.319, 9.3, 16.985], [7.947, 5.985, 22.183], [2.695, 5.98, 22.186], [0.032, 7.735, 21.077], [3.84, 7.732, 22.608], [4.619, 9.296, 14.216], [3.845, 4.231, 22.61], [10.458, 2.974, 13.745], [5.281, 7.733, 21.08], [2.66, 7.886, 18.321], [4.169, 5.983, 20.797], [9.55, 0.673, 16.762], [1.398, 7.732, 22.553], [0.036, 4.236, 21.081], [0.747, 4.232, 18.83], [1.551, 9.587, 18.508], [9.091, 0.733, 22.601], [9.418, 9.486, 20.785], [9.415, 0.34, 14.909], [3.839, 0.727, 22.604], [1.449, 2.492, 20.597], [4.315, 0.611, 15.201], [8.29, 9.759, 17.522], [2.738, 0.621, 18.252], [4.156, 7.633, 17.005], [5.286, 4.235, 21.084], [3.343, 8.398, 15.448], [1.574, 2.358, 18.386], [5.806, 0.75, 18.868], [4.172, 2.485, 20.797], [1.445, 9.483, 20.594], [9.095, 4.233, 22.604], [5.281, 0.733, 21.078], [3.087, 5.707, 16.97], [9.42, 7.94, 17.311], [1.402, 4.235, 22.558], [8.156, 2.045, 17.225], [9.419, 5.985, 20.794], [6.026, 7.898, 14.462], [5.91, 6.483, 16.642], [7.729, 5.733, 12.651], [7.899, 7.494, 18.553], [0.028, 7.141, 12.254], [8.011, 0.999, 13.953], [3.367, 4.205, 12.868], [9.802, 5.981, 15.08], [4.751, 6.741, 11.585], [0.23, 9.76, 14.102], [7.057, 2.571, 14.286], [4.322, 0.53, 17.123]]}, "structure_after_r2SCAN": {"cell_angstrom": [10.5, 10.5, 28.0], "elements": "O O Si O O Si O Si Si O O O Si O O O O O O O O O O Si O O O O O Si Si O Si Si O O O O Si O O O O Si Si O Si Si Si O O Si Si O Si O O O Si O O O Si O Si O O Si O O O Si O O Hf O O O Hf O Hf O O O O O O Hf O O Hf O O O O O Hf O Hf O Hf O Hf O Hf Hf O Hf Hf Hf O Hf O O Hf O O Hf O Hf O Hf O O O O O O O O Hf Hf O Hf O O O O Hf O Hf O O O O O Li O Li Li Li Li Li Li O Li", "tags": "101110010000011110111100011001100101111000100010100000101101001000011010121221211211122112111121122211222212222121212122112212211112111222211212111111111111", "positions_angstrom": [[6.741, 6.863, 11.4], [4.267, 9.809, 8.998], [3.762, 1.108, 11.693], [1.425, 4.381, 15.289], [8.894, 3.694, 11.541], [1.011, 0.326, 6.951], [6.202, 9.382, 7.078], [6.564, 0.173, 11.857], [4.406, 6.244, 7.42], [1.91, 1.123, 5.849], [3.037, 5.492, 7.81], [6.726, 3.792, 5.39], [10.164, 8.204, 6.838], [1.05, 6.434, 10.298], [6.163, 0.128, 13.428], [2.976, 10.532, 12.694], [9.626, 5.611, 13.123], [7.624, 4.59, 7.808], [2.24, 9.132, 10.539], [5.134, 0.402, 11.14], [4.063, 2.408, 12.586], [2.864, 1.156, 10.335], [8.337, 10.475, 8.068], [10.288, 6.881, 9.38], [7.386, 8.302, 9.117], [1.884, 4.021, 9.53], [7.488, 9.423, 11.401], [5.408, 3.419, 7.672], [9.9, 5.67, 8.374], [2.375, 9.015, 12.162], [6.687, 6.864, 15.189], [10.489, 1.35, 7.656], [3.357, 1.663, 6.376], [1.931, 5.098, 10.743], [8.288, 2.269, 6.736], [1.05, 4.308, 11.878], [3.331, 5.435, 11.378], [0.032, 6.524, 16.729], [7.639, 7.933, 10.667], [9.252, 4.658, 5.886], [2.946, 2.609, 7.657], [0.332, 9.541, 6.225], [3.739, 8.234, 12.592], [2.288, 4.052, 7.985], [7.985, 3.82, 6.418], [8.599, 2.178, 9.372], [7.878, 2.792, 10.663], [4.647, 9.438, 7.457], [2.789, 10.241, 9.508], [0.233, 6.815, 6.203], [1.908, 10.267, 8.175], [6.268, 4.406, 8.661], [8.918, 1.454, 7.975], [4.84, 5.424, 6.054], [0.154, 3.396, 15.246], [10.433, 8.205, 8.452], [0.983, 8.664, 12.83], [6.635, 3.733, 10.104], [7.622, 9.087, 7.732], [9.218, 7.328, 10.578], [4.16, 0.255, 6.604], [5.475, 5.844, 8.628], [10.091, 4.184, 12.564], [4.175, 7.852, 7.21], [10.364, 5.351, 6.841], [8.543, 8.26, 6.679], [1.026, 4.237, 6.984], [2.877, 4.342, 16.044], [6.905, 5.406, 14.517], [4.233, 2.712, 5.46], [7.43, 1.549, 11.608], [5.255, 3.833, 6.075], [8.177, 7.348, 15.626], [6.45, 0.804, 22.447], [6.358, 2.678, 18.265], [6.454, 4.304, 22.457], [1.199, 0.802, 22.448], [9.354, 4.229, 15.654], [2.495, 9.545, 22.079], [3.888, 4.06, 14.812], [6.419, 5.997, 18.435], [9.22, 2.552, 20.688], [7.465, 4.539, 17.668], [0.38, 2.234, 16.397], [2.835, 3.21, 17.194], [8.892, 7.804, 22.5], [6.498, 6.051, 20.496], [4.961, 2.306, 14.495], [5.261, 4.33, 18.924], [6.495, 9.554, 20.49], [1.212, 6.18, 18.207], [-0.002, 0.854, 18.772], [0.137, 9.505, 16.812], [5.154, 7.71, 18.86], [6.5, 2.561, 20.494], [0.001, 7.82, 18.904], [7.436, 3.821, 15.706], [1.247, 6.048, 20.496], [2.497, 2.548, 22.082], [6.451, 7.805, 22.449], [6.41, 9.403, 18.353], [5.59, 2.872, 16.455], [7.747, 9.551, 22.074], [3.967, 9.547, 20.688], [-0.167, 0.802, 20.974], [7.748, 2.55, 22.078], [5.147, 9.354, 16.868], [7.748, 6.051, 22.081], [2.496, 6.046, 22.083], [-0.168, 7.801, 20.975], [3.64, 7.798, 22.506], [4.501, 9.368, 14.163], [3.645, 4.297, 22.508], [10.362, 2.993, 13.691], [5.081, 7.799, 20.978], [2.465, 7.963, 18.208], [3.97, 6.049, 20.695], [9.36, 0.729, 16.664], [1.199, 7.798, 22.451], [-0.164, 4.302, 20.978], [0.568, 4.301, 18.724], [1.353, 9.654, 18.41], [8.892, 0.799, 22.499], [9.219, 9.552, 20.682], [9.268, 0.445, 14.81], [3.64, 0.793, 22.501], [1.25, 2.558, 20.494], [4.157, 0.687, 15.13], [8.082, 9.815, 17.386], [2.544, 0.682, 18.189], [3.971, 7.684, 16.908], [5.086, 4.301, 20.982], [3.189, 8.455, 15.348], [1.385, 2.423, 18.292], [5.613, 0.814, 18.766], [3.972, 2.551, 20.694], [1.246, 9.549, 20.492], [8.895, 4.299, 22.502], [5.081, 0.799, 20.976], [2.922, 5.762, 16.904], [9.231, 8.008, 17.217], [1.203, 4.301, 22.456], [7.978, 2.115, 17.15], [9.22, 6.051, 20.692], [5.891, 7.948, 14.357], [5.729, 6.531, 16.531], [7.672, 5.706, 12.595], [7.713, 7.566, 18.467], [-0.018, 7.158, 12.201], [7.9, 1.127, 13.837], [3.284, 4.226, 12.843], [9.677, 6.041, 15.009], [4.725, 6.762, 11.603], [0.052, 9.825, 13.983], [6.916, 2.641, 14.227], [4.128, 0.598, 17.048]]}, "run_times": ["melt and quench of 2 cells with the learned potential PET-MAD, 64 runs (156 atoms): 1,979 to 5,468 s each on 4 vCPUs (AMD EPYC, Intel Xeon).", "r²SCAN relaxation, 126 runs (156 atoms): 79 to 797 s each on 16 vCPUs (AMD EPYC, Intel Xeon).", "HSE06 single point, 4 runs (156 atoms): 360 to 636 s each on 16 vCPUs (AMD EPYC, Intel Xeon)."]}